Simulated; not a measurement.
{"series": "A film of polar (Pca2₁) Hf₀.₅Zr₀.₅O₂, at the polar bulk's lattice, between Ti(0001) electrodes", "what_changes": "the film's orientation", "about": "These values are gathered from the members' own records, and the series may have further members that aren't given here. A pair of members is compared in the methods that have both. The methods disagree on it if two put it in opposite orders, each by more than any stated margin, and it's otherwise too close to tell if one is within that margin. Signs are counted likewise. A percentage is null where the mean size is within the margin. Agreement between methods doesn't show that they're right.", "quantities": [{"quantity": "the electron barrier at the top electrode, with the polarisation pointing towards it, with HSE06's band edges, in eV", "methods_and_checks": ["Each is a shorted, periodic stack at 0 K, relaxed in r²SCAN+rVV10 in VASP from one domain, with interfaces that the learned potential PET-MAD proposed. The other methods are single points on that structure. The electrodes are strained onto the film, by amounts and in cells that can differ between members. An alloy is one ordered arrangement. A stack with an electrode of pure Fe, Co or Ni has collinear spin, and any other has no spin, even if it's magnetic. A barrier is the distance from the Fermi level to the film's band edge, extrapolated to its outermost cations along the straight line of the electrostatic potential at its middle's atoms, whose slope is the field. In a polar (001) fluorite that line is fitted with a tail from each face, which falls to 31% a plane, so its field is the one that the middle would have without the faces' distortions. The values with HSE06's edges are r²SCAN+rVV10's, moved by HSE06's shift of the edge in the film's bulk, so for one bulk their changes are r²SCAN+rVV10's own. These ideal interfaces miss our marks against measured ones, which are rough, oxidised and full of defects. Our 52 barriers with HSE06's edges are a mean of 0.6 eV (28%) off, counting three that we couldn't calculate as wholly wrong, and their changes between electrodes 0.47 eV (94%), with 71% of signs right. In GaN the Fermi level always came out too near the valence band, by up to 1.2 eV. In our own tests, HSE06 in the whole stack differed from its edges alone by a mean of 0.15 eV, and by up to 0.7 (25%). An electrode twice as thick moved two stacks' barriers by up to 0.07 eV (3%), and Quantum ESPRESSO matched VASP's PBEsol barriers to a mean of 0.01 eV (under 1%). Faces of nearly the same energy can have very different barriers, and the search can miss a lower one. Between HfO₂, Hf₀.₅Zr₀.₅O₂ and ZrO₂ on one electrode, beyond the usual shift between those films, 30% of the barriers differed by over 0.25 eV (14% of their mean), and the worst by 2.5 eV, which can reverse the change on switching. So such a difference may come from the face that was found, and not from the film or electrode."], "members": [{"member": "(001), 8 cation planes thick", "note": "Its cell has 79 Å², with an electrode strained by up to 3%. The film is reconstructed at the face that the polarisation points towards, which can move a barrier by several tenths of an eV.", "HSE06's edges on r²SCAN+rVV10's line-up": 0.87}, {"member": "(111), 6 cation planes thick", "note": "Its cell has 45 Å², with an electrode strained by up to 8%. It has doubts on a distorted electrode.", "HSE06's edges on r²SCAN+rVV10's line-up": 1.56}]}, {"quantity": "the electron barrier at the top electrode, with the polarisation pointing towards it, in eV", "methods_and_checks": ["Each is a shorted, periodic stack at 0 K, relaxed in r²SCAN+rVV10 in VASP from one domain, with interfaces that the learned potential PET-MAD proposed. The other methods are single points on that structure. The electrodes are strained onto the film, by amounts and in cells that can differ between members. An alloy is one ordered arrangement. A stack with an electrode of pure Fe, Co or Ni has collinear spin, and any other has no spin, even if it's magnetic. A barrier is the distance from the Fermi level to the film's band edge, extrapolated to its outermost cations along the straight line of the electrostatic potential at its middle's atoms, whose slope is the field. In a polar (001) fluorite that line is fitted with a tail from each face, which falls to 31% a plane, so its field is the one that the middle would have without the faces' distortions. These ideal interfaces miss our marks against measured ones, which are rough, oxidised and full of defects. Our 52 barriers with HSE06's edges are a mean of 0.6 eV (28%) off, counting three that we couldn't calculate as wholly wrong, and their changes between electrodes 0.47 eV (94%), with 71% of signs right. In GaN the Fermi level always came out too near the valence band, by up to 1.2 eV. In our own tests, HSE06 in the whole stack differed from its edges alone by a mean of 0.15 eV, and by up to 0.7 (25%). An electrode twice as thick moved two stacks' barriers by up to 0.07 eV (3%), and Quantum ESPRESSO matched VASP's PBEsol barriers to a mean of 0.01 eV (under 1%). Faces of nearly the same energy can have very different barriers, and the search can miss a lower one. Between HfO₂, Hf₀.₅Zr₀.₅O₂ and ZrO₂ on one electrode, beyond the usual shift between those films, 30% of the barriers differed by over 0.25 eV (14% of their mean), and the worst by 2.5 eV, which can reverse the change on switching. So such a difference may come from the face that was found, and not from the film or electrode."], "members": [{"member": "(001), 8 cation planes thick", "note": "Its cell has 79 Å², with an electrode strained by up to 3%. The film is reconstructed at the face that the polarisation points towards, which can move a barrier by several tenths of an eV.", "r²SCAN+rVV10": 0.45, "PBEsol": 0.36, "LDA": 0.34, "RPBE": 0.38, "TASK": 0.58}, {"member": "(111), 6 cation planes thick", "note": "Its cell has 45 Å², with an electrode strained by up to 8%. It has doubts on a distorted electrode.", "r²SCAN+rVV10": 1.14, "PBEsol": 0.95, "LDA": 0.91, "RPBE": 1.01, "TASK": 1.41}], "agreement": {"margin": 0.05, "all methods": {"on_each_member's_sign": {"agree": 2, "disagree": 0}, "on_each_pair's_order": {"agree": 1, "disagree": 0}}, "PBEsol against r²SCAN+rVV10": {"on_each_member's_sign": {"agree": 2, "disagree": 0}, "on_each_pair's_order": {"agree": 1, "disagree": 0}, "mean_difference": -0.14, "mean_absolute_difference_as_percent_of_the_mean_size": 17.6, "mean_absolute_difference_in_changes_between_members_as_percent_of_their_mean_size": 14.5}, "LDA against r²SCAN+rVV10": {"on_each_member's_sign": {"agree": 2, "disagree": 0}, "on_each_pair's_order": {"agree": 1, "disagree": 0}, "mean_difference": -0.17, "mean_absolute_difference_as_percent_of_the_mean_size": 21.4, "mean_absolute_difference_in_changes_between_members_as_percent_of_their_mean_size": 17.4}, "RPBE against r²SCAN+rVV10": {"on_each_member's_sign": {"agree": 2, "disagree": 0}, "on_each_pair's_order": {"agree": 1, "disagree": 0}, "mean_difference": -0.1, "mean_absolute_difference_as_percent_of_the_mean_size": 12.6, "mean_absolute_difference_in_changes_between_members_as_percent_of_their_mean_size": 8.7}, "TASK against r²SCAN+rVV10": {"on_each_member's_sign": {"agree": 2, "disagree": 0}, "on_each_pair's_order": {"agree": 1, "disagree": 0}, "mean_difference": 0.2, "mean_absolute_difference_as_percent_of_the_mean_size": 25.2, "mean_absolute_difference_in_changes_between_members_as_percent_of_their_mean_size": 20.3}}}, {"quantity": "the electron barrier at the top electrode, with the polarisation pointing away from it, with HSE06's band edges, in eV", "methods_and_checks": ["Each is a shorted, periodic stack at 0 K, relaxed in r²SCAN+rVV10 in VASP from one domain, with interfaces that the learned potential PET-MAD proposed. The other methods are single points on that structure. The electrodes are strained onto the film, by amounts and in cells that can differ between members. An alloy is one ordered arrangement. A stack with an electrode of pure Fe, Co or Ni has collinear spin, and any other has no spin, even if it's magnetic. A barrier is the distance from the Fermi level to the film's band edge, extrapolated to its outermost cations along the straight line of the electrostatic potential at its middle's atoms, whose slope is the field. In a polar (001) fluorite that line is fitted with a tail from each face, which falls to 31% a plane, so its field is the one that the middle would have without the faces' distortions. The values with HSE06's edges are r²SCAN+rVV10's, moved by HSE06's shift of the edge in the film's bulk, so for one bulk their changes are r²SCAN+rVV10's own. These ideal interfaces miss our marks against measured ones, which are rough, oxidised and full of defects. Our 52 barriers with HSE06's edges are a mean of 0.6 eV (28%) off, counting three that we couldn't calculate as wholly wrong, and their changes between electrodes 0.47 eV (94%), with 71% of signs right. In GaN the Fermi level always came out too near the valence band, by up to 1.2 eV. In our own tests, HSE06 in the whole stack differed from its edges alone by a mean of 0.15 eV, and by up to 0.7 (25%). An electrode twice as thick moved two stacks' barriers by up to 0.07 eV (3%), and Quantum ESPRESSO matched VASP's PBEsol barriers to a mean of 0.01 eV (under 1%). Faces of nearly the same energy can have very different barriers, and the search can miss a lower one. Between HfO₂, Hf₀.₅Zr₀.₅O₂ and ZrO₂ on one electrode, beyond the usual shift between those films, 30% of the barriers differed by over 0.25 eV (14% of their mean), and the worst by 2.5 eV, which can reverse the change on switching. So such a difference may come from the face that was found, and not from the film or electrode."], "members": [{"member": "(001), 8 cation planes thick", "note": "Its cell has 79 Å², with an electrode strained by up to 3%. The film is reconstructed at the face that the polarisation points towards, which can move a barrier by several tenths of an eV.", "HSE06's edges on r²SCAN+rVV10's line-up": 1.36}, {"member": "(111), 6 cation planes thick", "note": "Its cell has 45 Å², with an electrode strained by up to 8%. It has doubts on a distorted electrode.", "HSE06's edges on r²SCAN+rVV10's line-up": 1.43}]}, {"quantity": "the electron barrier at the top electrode, with the polarisation pointing away from it, in eV", "methods_and_checks": ["Each is a shorted, periodic stack at 0 K, relaxed in r²SCAN+rVV10 in VASP from one domain, with interfaces that the learned potential PET-MAD proposed. The other methods are single points on that structure. The electrodes are strained onto the film, by amounts and in cells that can differ between members. An alloy is one ordered arrangement. A stack with an electrode of pure Fe, Co or Ni has collinear spin, and any other has no spin, even if it's magnetic. A barrier is the distance from the Fermi level to the film's band edge, extrapolated to its outermost cations along the straight line of the electrostatic potential at its middle's atoms, whose slope is the field. In a polar (001) fluorite that line is fitted with a tail from each face, which falls to 31% a plane, so its field is the one that the middle would have without the faces' distortions. These ideal interfaces miss our marks against measured ones, which are rough, oxidised and full of defects. Our 52 barriers with HSE06's edges are a mean of 0.6 eV (28%) off, counting three that we couldn't calculate as wholly wrong, and their changes between electrodes 0.47 eV (94%), with 71% of signs right. In GaN the Fermi level always came out too near the valence band, by up to 1.2 eV. In our own tests, HSE06 in the whole stack differed from its edges alone by a mean of 0.15 eV, and by up to 0.7 (25%). An electrode twice as thick moved two stacks' barriers by up to 0.07 eV (3%), and Quantum ESPRESSO matched VASP's PBEsol barriers to a mean of 0.01 eV (under 1%). Faces of nearly the same energy can have very different barriers, and the search can miss a lower one. Between HfO₂, Hf₀.₅Zr₀.₅O₂ and ZrO₂ on one electrode, beyond the usual shift between those films, 30% of the barriers differed by over 0.25 eV (14% of their mean), and the worst by 2.5 eV, which can reverse the change on switching. So such a difference may come from the face that was found, and not from the film or electrode."], "members": [{"member": "(001), 8 cation planes thick", "note": "Its cell has 79 Å², with an electrode strained by up to 3%. The film is reconstructed at the face that the polarisation points towards, which can move a barrier by several tenths of an eV.", "r²SCAN+rVV10": 0.94, "PBEsol": 0.82, "LDA": 0.79, "RPBE": 0.85, "TASK": 1.12}, {"member": "(111), 6 cation planes thick", "note": "Its cell has 45 Å², with an electrode strained by up to 8%. It has doubts on a distorted electrode.", "r²SCAN+rVV10": 1.0, "PBEsol": 0.85, "LDA": 0.81, "RPBE": 0.9, "TASK": 1.23}], "agreement": {"margin": 0.05, "all methods": {"on_each_member's_sign": {"agree": 2, "disagree": 0}, "on_each_pair's_order": {"agree": 0, "disagree": 0, "too_close_to_tell": 1}}, "PBEsol against r²SCAN+rVV10": {"on_each_member's_sign": {"agree": 2, "disagree": 0}, "on_each_pair's_order": {"agree": 0, "disagree": 0, "too_close_to_tell": 1}, "mean_difference": -0.135, "mean_absolute_difference_as_percent_of_the_mean_size": 13.9, "mean_absolute_difference_in_changes_between_members_as_percent_of_their_mean_size": 50.0}, "LDA against r²SCAN+rVV10": {"on_each_member's_sign": {"agree": 2, "disagree": 0}, "on_each_pair's_order": {"agree": 0, "disagree": 0, "too_close_to_tell": 1}, "mean_difference": -0.17, "mean_absolute_difference_as_percent_of_the_mean_size": 17.5, "mean_absolute_difference_in_changes_between_members_as_percent_of_their_mean_size": 66.7}, "RPBE against r²SCAN+rVV10": {"on_each_member's_sign": {"agree": 2, "disagree": 0}, "on_each_pair's_order": {"agree": 0, "disagree": 0, "too_close_to_tell": 1}, "mean_difference": -0.095, "mean_absolute_difference_as_percent_of_the_mean_size": 9.8, "mean_absolute_difference_in_changes_between_members_as_percent_of_their_mean_size": 16.7}, "TASK against r²SCAN+rVV10": {"on_each_member's_sign": {"agree": 2, "disagree": 0}, "on_each_pair's_order": {"agree": 1, "disagree": 0}, "mean_difference": 0.205, "mean_absolute_difference_as_percent_of_the_mean_size": 21.1, "mean_absolute_difference_in_changes_between_members_as_percent_of_their_mean_size": 83.3}}}, {"quantity": "the upward polarisation in the film's middle, as a share of the bulk's at the same strain, after relaxing from the upward state", "methods_and_checks": ["Each is a shorted, periodic stack at 0 K, relaxed in r²SCAN+rVV10 in VASP from one domain, with interfaces that the learned potential PET-MAD proposed. The other methods are single points on that structure. The electrodes are strained onto the film, by amounts and in cells that can differ between members. An alloy is one ordered arrangement. A stack with an electrode of pure Fe, Co or Ni has collinear spin, and any other has no spin, even if it's magnetic. The barriers' changes on switching also miss our mark. Eight are a mean of 0.7 eV (130%) from measured ones, which is worse than guessing no change. SrRuO₃'s screening length on BaTiO₃ is 2.1 and 3.4 times two measured ones. An electrode twice as thick moved two stacks' changes by 0.05 eV (14 and 10%). Faces of nearly the same energy can have very different barriers, and the search can miss a lower one. Between HfO₂, Hf₀.₅Zr₀.₅O₂ and ZrO₂ on one electrode, beyond the usual shift between those films, 30% of the barriers differed by over 0.25 eV (14% of their mean), and the worst by 2.5 eV, which can reverse the change on switching. So such a difference may come from the face that was found, and not from the film or electrode."], "members": [{"member": "(001), 8 cation planes thick", "note": "Its cell has 79 Å², with an electrode strained by up to 3%. The film is reconstructed at the face that the polarisation points towards, which can move a barrier by several tenths of an eV.", "r²SCAN+rVV10": 0.92}, {"member": "(111), 6 cation planes thick", "note": "Its cell has 45 Å², with an electrode strained by up to 8%. It has doubts on a distorted electrode.", "r²SCAN+rVV10": 1.06}]}, {"quantity": "the top electrode's electron barrier with the polarisation pointing away from it, less that with it pointing towards it, in eV", "methods_and_checks": ["Each is a shorted, periodic stack at 0 K, relaxed in r²SCAN+rVV10 in VASP from one domain, with interfaces that the learned potential PET-MAD proposed. The other methods are single points on that structure. The electrodes are strained onto the film, by amounts and in cells that can differ between members. An alloy is one ordered arrangement. A stack with an electrode of pure Fe, Co or Ni has collinear spin, and any other has no spin, even if it's magnetic. A barrier is the distance from the Fermi level to the film's band edge, extrapolated to its outermost cations along the straight line of the electrostatic potential at its middle's atoms, whose slope is the field. In a polar (001) fluorite that line is fitted with a tail from each face, which falls to 31% a plane, so its field is the one that the middle would have without the faces' distortions. A cubic electrode on a perovskite starts from one registry in both polarities, and otherwise each polarity has its own lowest interfaces. A change in their bonding can outweigh the imperfect screening, and reverse the sign. The barriers' changes on switching also miss our mark. Eight are a mean of 0.7 eV (130%) from measured ones, which is worse than guessing no change. SrRuO₃'s screening length on BaTiO₃ is 2.1 and 3.4 times two measured ones. An electrode twice as thick moved two stacks' changes by 0.05 eV (14 and 10%). Faces of nearly the same energy can have very different barriers, and the search can miss a lower one. Between HfO₂, Hf₀.₅Zr₀.₅O₂ and ZrO₂ on one electrode, beyond the usual shift between those films, 30% of the barriers differed by over 0.25 eV (14% of their mean), and the worst by 2.5 eV, which can reverse the change on switching. So such a difference may come from the face that was found, and not from the film or electrode."], "members": [{"member": "(001), 8 cation planes thick", "note": "Its cell has 79 Å², with an electrode strained by up to 3%. The film is reconstructed at the face that the polarisation points towards, which can move a barrier by several tenths of an eV.", "r²SCAN+rVV10": 0.5, "PBEsol": 0.47, "LDA": 0.45, "RPBE": 0.47, "TASK": 0.54}, {"member": "(111), 6 cation planes thick", "note": "Its cell has 45 Å², with an electrode strained by up to 8%. It has doubts on a distorted electrode.", "r²SCAN+rVV10": -0.14, "PBEsol": -0.1, "LDA": -0.1, "RPBE": -0.11, "TASK": -0.17}], "agreement": {"margin": 0.05, "all methods": {"on_each_member's_sign": {"agree": 2, "disagree": 0}, "on_each_pair's_order": {"agree": 1, "disagree": 0}}, "PBEsol against r²SCAN+rVV10": {"on_each_member's_sign": {"agree": 2, "disagree": 0}, "on_each_pair's_order": {"agree": 1, "disagree": 0}, "mean_difference": 0.005, "mean_absolute_difference_as_percent_of_the_mean_size": 10.9, "mean_absolute_difference_in_changes_between_members_as_percent_of_their_mean_size": 10.9}, "LDA against r²SCAN+rVV10": {"on_each_member's_sign": {"agree": 2, "disagree": 0}, "on_each_pair's_order": {"agree": 1, "disagree": 0}, "mean_difference": -0.005, "mean_absolute_difference_as_percent_of_the_mean_size": 14.1, "mean_absolute_difference_in_changes_between_members_as_percent_of_their_mean_size": 14.1}, "RPBE against r²SCAN+rVV10": {"on_each_member's_sign": {"agree": 2, "disagree": 0}, "on_each_pair's_order": {"agree": 1, "disagree": 0}, "mean_difference": 0.0, "mean_absolute_difference_as_percent_of_the_mean_size": 9.4, "mean_absolute_difference_in_changes_between_members_as_percent_of_their_mean_size": 9.4}, "TASK against r²SCAN+rVV10": {"on_each_member's_sign": {"agree": 2, "disagree": 0}, "on_each_pair's_order": {"agree": 1, "disagree": 0}, "mean_difference": 0.005, "mean_absolute_difference_as_percent_of_the_mean_size": 10.9, "mean_absolute_difference_in_changes_between_members_as_percent_of_their_mean_size": 10.9}}}, {"quantity": "the top electrode's effective screening length, in Å", "methods_and_checks": ["Each is a shorted, periodic stack at 0 K, relaxed in r²SCAN+rVV10 in VASP from one domain, with interfaces that the learned potential PET-MAD proposed. The other methods are single points on that structure. The electrodes are strained onto the film, by amounts and in cells that can differ between members. An alloy is one ordered arrangement. A stack with an electrode of pure Fe, Co or Ni has collinear spin, and any other has no spin, even if it's magnetic. A barrier is the distance from the Fermi level to the film's band edge, extrapolated to its outermost cations along the straight line of the electrostatic potential at its middle's atoms, whose slope is the field. In a polar (001) fluorite that line is fitted with a tail from each face, which falls to 31% a plane, so its field is the one that the middle would have without the faces' distortions. The effective screening length is ε₀ times the barrier's change on switching, over the displacement field's. A cubic electrode on a perovskite starts from one registry in both polarities, and otherwise each polarity has its own lowest interfaces. A change in their bonding can outweigh the imperfect screening, and reverse the sign. The barriers' changes on switching also miss our mark. Eight are a mean of 0.7 eV (130%) from measured ones, which is worse than guessing no change. SrRuO₃'s screening length on BaTiO₃ is 2.1 and 3.4 times two measured ones. An electrode twice as thick moved two stacks' changes by 0.05 eV (14 and 10%). Faces of nearly the same energy can have very different barriers, and the search can miss a lower one. Between HfO₂, Hf₀.₅Zr₀.₅O₂ and ZrO₂ on one electrode, beyond the usual shift between those films, 30% of the barriers differed by over 0.25 eV (14% of their mean), and the worst by 2.5 eV, which can reverse the change on switching. So such a difference may come from the face that was found, and not from the film or electrode."], "members": [{"member": "(001), 8 cation planes thick", "note": "Its cell has 79 Å², with an electrode strained by up to 3%. The film is reconstructed at the face that the polarisation points towards, which can move a barrier by several tenths of an eV.", "r²SCAN+rVV10": 0.045}, {"member": "(111), 6 cation planes thick", "note": "Its cell has 45 Å², with an electrode strained by up to 8%. It has doubts on a distorted electrode.", "r²SCAN+rVV10": -0.018}]}, {"quantity": "the field along the polarisation, in MV/cm", "methods_and_checks": ["Each is a shorted, periodic stack at 0 K, relaxed in r²SCAN+rVV10 in VASP from one domain, with interfaces that the learned potential PET-MAD proposed. The other methods are single points on that structure. The electrodes are strained onto the film, by amounts and in cells that can differ between members. An alloy is one ordered arrangement. A stack with an electrode of pure Fe, Co or Ni has collinear spin, and any other has no spin, even if it's magnetic. A barrier is the distance from the Fermi level to the film's band edge, extrapolated to its outermost cations along the straight line of the electrostatic potential at its middle's atoms, whose slope is the field. In a polar (001) fluorite that line is fitted with a tail from each face, which falls to 31% a plane, so its field is the one that the middle would have without the faces' distortions. A cubic electrode on a perovskite starts from one registry in both polarities, and otherwise each polarity has its own lowest interfaces. A change in their bonding can outweigh the imperfect screening, and reverse the sign. The barriers' changes on switching also miss our mark. Eight are a mean of 0.7 eV (130%) from measured ones, which is worse than guessing no change. SrRuO₃'s screening length on BaTiO₃ is 2.1 and 3.4 times two measured ones. An electrode twice as thick moved two stacks' changes by 0.05 eV (14 and 10%). Faces of nearly the same energy can have very different barriers, and the search can miss a lower one. Between HfO₂, Hf₀.₅Zr₀.₅O₂ and ZrO₂ on one electrode, beyond the usual shift between those films, 30% of the barriers differed by over 0.25 eV (14% of their mean), and the worst by 2.5 eV, which can reverse the change on switching. So such a difference may come from the face that was found, and not from the film or electrode."], "members": [{"member": "(001), 8 cation planes thick", "note": "Its cell has 79 Å², with an electrode strained by up to 3%. The film is reconstructed at the face that the polarisation points towards, which can move a barrier by several tenths of an eV.", "r²SCAN+rVV10": -2.84, "PBEsol": -2.67, "LDA": -2.56, "RPBE": -2.71, "TASK": -3.11}, {"member": "(111), 6 cation planes thick", "note": "Its cell has 45 Å², with an electrode strained by up to 8%. It has doubts on a distorted electrode.", "r²SCAN+rVV10": 0.93, "PBEsol": 0.7, "LDA": 0.67, "RPBE": 0.73, "TASK": 1.16}], "agreement": {"margin": 0.3, "all methods": {"on_each_member's_sign": {"agree": 2, "disagree": 0}, "on_each_pair's_order": {"agree": 1, "disagree": 0}}, "PBEsol against r²SCAN+rVV10": {"on_each_member's_sign": {"agree": 2, "disagree": 0}, "on_each_pair's_order": {"agree": 1, "disagree": 0}, "mean_difference": -0.03, "mean_absolute_difference_as_percent_of_the_mean_size": 10.6, "mean_absolute_difference_in_changes_between_members_as_percent_of_their_mean_size": 10.6}, "LDA against r²SCAN+rVV10": {"on_each_member's_sign": {"agree": 2, "disagree": 0}, "on_each_pair's_order": {"agree": 1, "disagree": 0}, "mean_difference": 0.01, "mean_absolute_difference_as_percent_of_the_mean_size": 14.3, "mean_absolute_difference_in_changes_between_members_as_percent_of_their_mean_size": 14.3}, "RPBE against r²SCAN+rVV10": {"on_each_member's_sign": {"agree": 2, "disagree": 0}, "on_each_pair's_order": {"agree": 1, "disagree": 0}, "mean_difference": -0.035, "mean_absolute_difference_as_percent_of_the_mean_size": 8.8, "mean_absolute_difference_in_changes_between_members_as_percent_of_their_mean_size": 8.8}, "TASK against r²SCAN+rVV10": {"on_each_member's_sign": {"agree": 2, "disagree": 0}, "on_each_pair's_order": {"agree": 1, "disagree": 0}, "mean_difference": -0.02, "mean_absolute_difference_as_percent_of_the_mean_size": 13.3, "mean_absolute_difference_in_changes_between_members_as_percent_of_their_mean_size": 13.3}}}]}